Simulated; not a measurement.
{"material": "amorphous SiO₂/largely crystalline HfO₂ with an oxide layer of 75% Tb and 25% Y", "family": "dipole layers between amorphous silica and largely crystalline hafnia", "design": {"dopant": "Tb", "codopant": "Y", "share": 25}, "added_cations_1e14_per_cm2": {"Tb": 5.44, "Y": 1.81}, "method": "Learned potentials made this structure. NEP89 quenched the two films, and PET-MAD relaxed them, and then, with every mass set to 25 u, melted the middle of the stack at 5000 K, held it at 3200 K for 4.5 ps, cooled it to 1400 K in 9 ps and then to 100 K, and relaxed it. r²SCAN in our DFT code at 500 eV (PAW, Γ point, dipole correction) then relaxed it for up to 12 steps, towards 0.12 eV/Å. Atoms tagged 0 stayed where the potentials put them, and those tagged 2 moved as one body. The undoped stacks' and crystalline oxides' values were calculated beforehand in our DFT code, with the same PAW files. A threshold shift is the vacuum step of a blank, which is the same stack with a layer of HfO₂, less this stack's. The learned potential is poor for open 4f shells, so it melted Y in place of Tb, and only the DFT relaxation tells the two apart. There Tb is trivalent, with its 4f electrons held in the core, so their levels are left out of the gap.", "check_against_measurements": "This method missed its check: for six elements, differences between mean shifts were 0.32 V off, where 0.25 was allowed and predicting no change gives 0.44. That supports a large change's direction, and not its size. The other quantities are unchecked. No measured shift was compared for Tb. Measured with Y alone, in other stacks: −0.14 V for 0.1 nm of its oxide, and −0.22 V for 0.7 nm (Zheng et al., IEEE Transactions on Electron Devices, 2022).", "limits": "There is no silicon channel, gate metal or fixed charge, and the layer was put at the interface by hand. The potentials have no explicit long-range electrostatics. PET-MAD's energies favour large dipoles more than r²SCAN's do, so it probably exaggerates differences between layers. The slab's free faces can set its gap. The melt's height is fixed by an assumed volume for each oxide, which the added thickness mostly repeats.", "note": "This is one small glass. Its step scatters from glass to glass by 0.6 to 1.2 V, depending on the layer, so only the mean of many is a prediction. A state's shares are as our DFT code divides it among the atoms, and another division would give other shares.", "caution": "Some of these results are doubtful; see the notes after them.", "zero_of_the_shifts": "The blank only adds HfO₂ to HfO₂, which should shift nothing, yet its vacuum step lies 0.26 ± 0.05 V from that of the stack with no layer, for an unknown cause. So the zero of these shifts is unsure by about that much, and those from the blank were mostly more negative than the measured ones.", "threshold_shift_of_all_cells_V": {"mean": -0.45, "standard_error": 0.07, "cells": 126, "mean_from_the_stack_with_no_layer": -0.193}, "r2SCAN": {"vacuum_step_hafnia_less_silica_eV": 0.918, "slab_gap_eV": 3.039, "highest_filled_state_shares": {"O": 0.95, "Si": 0.0, "Hf": 0.05, "Y": 0.0, "Tb": 0.0}, "lowest_empty_state_shares": {"O": 0.67, "Si": 0.3, "Hf": 0.0, "Y": 0.01, "Tb": 0.03}, "threshold_shift_V": -1.917, "largest_force_left_eV_per_angstrom": 0.07, "dopants": {"Tb": {"effective_coordination_number": 5.14, "oxygen_bond_angstrom": 2.268, "share_of_its_oxygens_on_Si": 0.48, "share_of_its_oxygens_on_Hf": 0.48}, "Y": {"effective_coordination_number": 3.94, "oxygen_bond_angstrom": 2.184, "share_of_its_oxygens_on_Si": 0.57, "share_of_its_oxygens_on_Hf": 0.43}}, "Si_O_Si_bridges": 41, "oxygens_on_one_Si": 14, "O_O_bonds": 0}, "structure_from_the_learned_potentials": {"cell_angstrom": [10.5, 10.5, 29.0], "elements": "O O Si Si Si Si O Si O O O Si O O O O O O O O Si Si Si Si O O O O O O O Si O O O O O O Si O Si O O O Si Si Si Si O O Si Si Si O O O Si O O O O O O Si Si Si O O O O O O Hf O O O Hf O Hf O O Hf Hf O Hf O O O O Hf O Hf Hf O O O O O O O O O O O O O O O O Hf O O Hf Hf O Hf O O O O Hf Hf Hf O Hf Hf Hf Hf O O O O O O Hf O O O O Hf Hf O O Hf O Y O O O O Tb Tb Tb O Tb Tb O O Y O Tb O O O", "tags": "01000011111001110101001001000010001001101101101111101111101100010011000011211122222122212221112211222121211111121222211212121221121122211211212111111111111111111111", "positions_angstrom": [[1.488, 1.186, 6.802], [3.536, 1.318, 9.777], [5.208, 3.607, 6.146], [2.001, 6.512, 8.367], [0.108, 1.765, 7.496], [2.524, 10.424, 6.576], [0.338, 1.476, 9.122], [8.206, 0.122, 11.336], [5.385, 4.283, 12.538], [7.409, 0.861, 10.05], [8.5, 3.313, 11.544], [10.142, 4.735, 7.796], [2.964, 9.984, 8.095], [1.13, 9.292, 14.305], [5.275, 9.654, 9.83], [9.533, 9.942, 16.026], [0.076, 7.246, 5.002], [2.939, 7.143, 14.829], [6.92, 10.474, 6.014], [6.476, 6.396, 14.866], [5.449, 0.636, 6.348], [6.545, 5.991, 6.287], [4.215, 4.756, 11.55], [3.738, 6.014, 6.011], [5.057, 3.62, 7.762], [6.783, 3.965, 9.749], [7.717, 6.801, 5.532], [5.443, 2.107, 5.669], [2.614, 6.814, 5.178], [1.752, 9.341, 5.644], [2.07, 7.186, 9.839], [5.653, 4.68, 8.825], [9.348, 0.839, 6.987], [1.266, 7.563, 7.371], [7.645, 9.135, 10.809], [9.539, 5.99, 6.976], [3.376, 6.123, 7.596], [7.475, 0.618, 18.204], [9.362, 6.584, 11.97], [9.103, 8.836, 6.117], [6.89, 7.358, 13.625], [1.305, 9.68, 10.318], [10.342, 3.314, 7.016], [9.771, 0.432, 11.352], [8.257, 4.36, 10.349], [9.23, 7.217, 5.931], [3.312, 1.784, 11.307], [0.656, 10.109, 15.681], [4.617, 5.214, 10.002], [9.261, 4.287, 9.069], [0.642, 0.642, 10.506], [4.172, 0.146, 8.973], [1.347, 8.159, 10.96], [8.36, 5.905, 10.867], [10.316, 7.725, 11.246], [2.282, 8.192, 12.284], [2.479, 8.442, 13.916], [7.96, 9.428, 8.211], [1.663, 1.517, 11.503], [8.438, 7.219, 13.145], [6.523, 4.466, 5.72], [3.907, 4.44, 5.583], [3.986, 0.092, 5.828], [6.963, 9.862, 9.475], [1.427, 7.761, 5.754], [8.323, 10.082, 6.785], [3.063, 5.467, 12.422], [3.274, 3.386, 11.196], [5.176, 6.732, 5.82], [1.083, 5.178, 8.407], [6.45, 5.825, 7.938], [5.37, 0.556, 7.968], [9.248, 4.417, 18.483], [2.206, 2.949, 20.142], [7.532, 4.292, 22.175], [5.738, 8.233, 20.066], [5.816, 9.762, 18.578], [9.223, 5.626, 20.3], [7.533, 8.073, 23.554], [0.537, 6.826, 21.973], [4.032, 4.298, 22.185], [5.783, 5.409, 22.459], [4.031, 8.076, 23.56], [9.439, 8.095, 19.726], [5.783, 0.165, 22.467], [0.533, 4.297, 22.185], [9.282, 1.527, 23.947], [5.811, 2.985, 20.056], [2.282, 1.532, 23.954], [4.032, 2.828, 23.578], [5.783, 1.529, 23.945], [0.501, 6.891, 19.928], [7.508, 7.08, 19.722], [0.496, 5.643, 18.393], [2.283, 9.224, 23.991], [2.282, 3.977, 23.998], [4.185, 8.457, 18.018], [4.037, 0.509, 18.411], [9.279, 3.972, 23.996], [0.535, 9.551, 22.175], [4.025, 1.579, 21.992], [5.811, 10.018, 16.467], [2.281, 6.782, 23.938], [4.497, 1.202, 12.198], [7.531, 1.574, 21.989], [3.972, 3.227, 18.41], [9.276, 2.968, 19.894], [5.785, 5.703, 20.211], [7.426, 3.302, 18.042], [5.641, 4.406, 18.512], [9.226, 0.483, 20.328], [4.02, 6.827, 21.974], [2.431, 9.801, 18.519], [0.534, 8.074, 23.559], [5.785, 9.22, 23.986], [2.283, 0.17, 22.472], [7.533, 9.547, 22.168], [5.831, 0.461, 20.306], [6.675, 8.9, 14.266], [4.031, 9.552, 22.175], [7.513, 1.87, 19.8], [0.532, 2.827, 23.579], [4.02, 1.861, 19.913], [9.284, 6.777, 23.927], [0.524, 1.756, 19.876], [9.282, 5.408, 22.459], [2.282, 5.414, 22.463], [4.047, 7.115, 19.794], [2.254, 4.395, 16.597], [5.786, 3.974, 23.997], [0.639, 0.334, 18.487], [2.33, 0.415, 20.362], [5.781, 6.78, 23.925], [0.534, 1.579, 21.992], [7.532, 2.825, 23.575], [0.624, 3.049, 18.128], [7.172, 2.427, 14.665], [9.281, 9.218, 23.984], [2.133, 8.153, 19.655], [0.76, 3.181, 16.03], [9.284, 0.164, 22.468], [7.376, 8.464, 18.208], [7.531, 6.821, 21.971], [2.307, 4.41, 18.665], [9.499, 4.119, 16.317], [1.304, 4.08, 12.294], [3.955, 5.765, 18.364], [5.286, 4.495, 16.388], [10.348, 5.498, 12.577], [1.754, 3.653, 14.256], [7.489, 0.252, 15.387], [9.202, 9.77, 18.382], [6.695, 2.59, 12.568], [5.804, 7.402, 12.436], [4.919, 8.216, 15.811], [7.303, 4.362, 15.772], [1.65, 9.362, 16.733], [0.852, 1.23, 15.589], [3.522, 4.976, 14.958], [2.3, 5.686, 20.357], [5.363, 9.484, 12.462], [3.866, 9.314, 14.053], [7.585, 5.735, 18.181], [7.413, 0.426, 12.701]]}, "structure_after_r2SCAN": {"cell_angstrom": [10.5, 10.5, 29.0], "elements": "O O Si Si Si Si O Si O O O Si O O O O O O O O Si Si Si Si O O O O O O O Si O O O O O O Si O Si O O O Si Si Si Si O O Si Si Si O O O Si O O O O O O Si Si Si O O O O O O Hf O O O Hf O Hf O O Hf Hf O Hf O O O O Hf O Hf Hf O O O O O O O O O O O O O O O O Hf O O Hf Hf O Hf O O O O Hf Hf Hf O Hf Hf Hf Hf O O O O O O Hf O O O O Hf Hf O O Hf O Y O O O O Tb Tb Tb O Tb Tb O O Y O Tb O O O", "tags": "01000011111001110101001001000010001001101101101111101111101100010011000011211122222122212221112211222121211111121222211212121221121122211211212111111111111111111111", "positions_angstrom": [[1.488, 1.186, 6.802], [3.527, 1.361, 9.707], [5.208, 3.607, 6.146], [2.001, 6.512, 8.367], [0.108, 1.765, 7.496], [2.524, 10.424, 6.576], [0.308, 1.567, 9.109], [8.173, 0.262, 11.299], [5.179, 4.462, 12.505], [7.405, 0.932, 9.949], [8.53, 3.467, 11.536], [10.142, 4.735, 7.796], [2.964, 9.984, 8.095], [0.985, 9.509, 13.996], [5.278, 9.688, 9.829], [9.373, 10.158, 15.694], [0.076, 7.246, 5.002], [2.823, 7.347, 14.635], [6.92, 10.474, 6.014], [6.413, 6.639, 14.676], [5.449, 0.636, 6.348], [6.545, 5.991, 6.287], [4.078, 4.899, 11.428], [3.738, 6.014, 6.011], [5.057, 3.62, 7.762], [6.76, 3.986, 9.788], [7.717, 6.801, 5.532], [5.443, 2.107, 5.669], [2.614, 6.814, 5.178], [1.752, 9.341, 5.644], [2.06, 7.245, 9.792], [5.653, 4.68, 8.825], [9.348, 0.839, 6.987], [1.266, 7.563, 7.371], [7.666, 9.248, 10.81], [9.539, 5.99, 6.976], [3.376, 6.123, 7.596], [7.313, 0.909, 17.75], [9.294, 6.755, 11.818], [9.103, 8.836, 6.117], [6.829, 7.586, 13.445], [1.245, 9.769, 10.178], [10.342, 3.314, 7.016], [9.744, 0.555, 11.327], [8.248, 4.464, 10.322], [9.23, 7.217, 5.931], [3.267, 1.924, 11.203], [0.478, 10.347, 15.353], [4.599, 5.3, 9.909], [9.24, 4.307, 9.049], [0.609, 0.715, 10.477], [4.172, 0.146, 8.973], [1.302, 8.26, 10.846], [8.301, 6.037, 10.717], [10.257, 7.856, 11.06], [2.26, 8.357, 12.128], [2.366, 8.654, 13.758], [7.96, 9.428, 8.211], [1.648, 1.59, 11.426], [8.374, 7.416, 12.964], [6.523, 4.466, 5.72], [3.907, 4.44, 5.583], [3.986, 0.092, 5.828], [6.969, 9.904, 9.464], [1.427, 7.761, 5.754], [8.323, 10.082, 6.785], [2.87, 5.632, 12.17], [3.184, 3.513, 11.008], [5.176, 6.732, 5.82], [1.083, 5.178, 8.407], [6.45, 5.825, 7.938], [5.37, 0.556, 7.968], [9.1, 4.734, 18.143], [2.027, 3.278, 19.78], [7.35, 4.621, 21.792], [5.569, 8.553, 19.714], [5.627, 10.075, 18.234], [9.043, 5.931, 19.91], [7.351, 8.402, 23.171], [0.355, 7.156, 21.589], [3.85, 4.627, 21.801], [5.601, 5.738, 22.075], [3.848, 8.405, 23.176], [9.235, 8.381, 19.364], [5.601, 0.494, 22.083], [0.35, 4.626, 21.801], [9.1, 1.856, 23.563], [5.645, 3.299, 19.685], [2.099, 1.861, 23.571], [3.85, 3.157, 23.195], [5.6, 1.858, 23.561], [0.328, 7.212, 19.557], [7.32, 7.38, 19.341], [0.327, 5.955, 18.02], [2.1, 9.553, 23.608], [2.1, 4.306, 23.614], [3.99, 8.764, 17.727], [3.86, 0.826, 18.048], [9.097, 4.302, 23.613], [0.353, 9.88, 21.791], [3.843, 1.908, 21.608], [5.531, 10.28, 16.141], [2.099, 7.111, 23.554], [4.478, 1.424, 12.098], [7.349, 1.904, 21.606], [3.792, 3.546, 18.055], [9.1, 3.282, 19.536], [5.605, 6.028, 19.828], [7.263, 3.591, 17.681], [5.463, 4.71, 18.173], [9.031, 0.8, 19.924], [3.838, 7.156, 21.59], [2.255, 10.116, 18.169], [0.352, 8.403, 23.176], [5.602, 9.549, 23.603], [2.1, 0.499, 22.088], [7.35, 9.876, 21.784], [5.68, 0.791, 19.915], [6.605, 9.111, 14.08], [3.848, 9.88, 21.791], [7.344, 2.176, 19.406], [0.35, 3.156, 23.195], [3.839, 2.181, 19.542], [9.101, 7.106, 23.543], [0.352, 2.073, 19.508], [9.1, 5.737, 22.075], [2.1, 5.743, 22.08], [3.863, 7.431, 19.44], [2.069, 4.666, 16.245], [5.603, 4.303, 23.614], [0.476, 0.668, 18.102], [2.148, 0.743, 19.979], [5.598, 7.109, 23.541], [0.352, 1.908, 21.608], [7.35, 3.154, 23.191], [0.451, 3.356, 17.784], [7.015, 2.674, 14.461], [9.099, 9.547, 23.601], [1.931, 8.479, 19.299], [0.596, 3.419, 15.716], [9.102, 0.493, 22.084], [7.161, 8.742, 17.798], [7.348, 7.15, 21.587], [2.134, 4.732, 18.306], [9.374, 4.391, 15.957], [1.134, 4.191, 12.043], [3.788, 6.093, 17.984], [5.102, 4.776, 16.067], [10.274, 5.675, 12.433], [1.657, 3.773, 13.946], [7.305, 0.56, 15.28], [9.053, 10.048, 18.029], [6.571, 2.777, 12.407], [5.737, 7.592, 12.258], [4.818, 8.332, 15.645], [7.172, 4.642, 15.511], [1.462, 9.598, 16.409], [0.663, 1.461, 15.24], [3.392, 5.169, 14.658], [2.126, 6.016, 19.971], [5.263, 9.687, 12.389], [3.738, 9.535, 13.917], [7.415, 6.019, 17.791], [7.334, 0.643, 12.599]]}, "notes_on_the_results": {"known_limit": "Where our DFT code holds a lanthanide's 4f shell in the core, it uses pslibrary's PAW files with an added f projector. That projector was set by agreement with VASP, so a repeat in VASP isn't wholly independent. "}, "run_times": ["melt and quench of 2 cells with the learned potential PET-MAD, 64 runs (164 atoms): 2,499 to 4,549 s each on 4 vCPUs (AMD EPYC, Intel Xeon).", "r²SCAN relaxation in our DFT code, 127 runs (164 atoms): 147 to 1,082 s each on 16 vCPUs (AMD EPYC, Intel Xeon).", "HSE06 single point in our DFT code, 4 runs (164 atoms): 562 to 1,181 s each on 16 vCPUs (AMD EPYC, Intel Xeon)."]}